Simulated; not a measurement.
{"formula": "Cr3TeI7", "space_group": "P3m1", "property": "effective masses", "method": {"name": "r²SCAN+U+rVV10 without spin–orbit coupling or phonons, as the bare bands' conductivity masses, averaged over each edge's carriers at 300 K", "program": "The DFT code and BoltzTraP2 26.3.1", "known_error": "We have no test on magnets, whose masses depend strongly on the functional and the U."}, "notes": ["A carrier's mass is the harmonic mean over directions.", "The distance to the next band is the least at one k-point, among the states within 0.1 eV of the edge.", "A density-of-states mass is that of one band with both spins which would hold as many carriers.", "Spin–orbit coupling on its heavy atoms can change the masses markedly.", "The moments are held in their order, which a real crystal may have lost at 300 K. Another order, even of nearly the same energy, can halve or double a heavy mass.", "These masses can depend strongly on the U, and with the same U two codes differed by a quarter in one of our tests. Real carriers in such a crystal may hop as small polarons, which are left out.", "The remaining notes are on the crystal's structure and ground state.", "In our tests on five chlorides and bromides, the gap in r²SCAN with a U was up to 1.5 eV too narrow.", "With spin–orbit coupling a gap in r²SCAN+U+rVV10 is usually too narrow, so it needn't be nearer the real one than the gap without.", "r²SCAN+U+rVV10 can choose the wrong magnetic order, or give one to a crystal that really has none."], "caution": "Some of these results are doubtful; see the notes after them.", "structure": {"cell": {"a": 7.957, "c": 6.552}, "sites": [["Cr", "3d", 0.165, 0.835, 0], ["Te", "1a", 0, 0, 0.2286], ["I", "1b", "1/3", "2/3", 0.7512], ["I", "3d", 0.4967, 0.5033, 0.2355], ["I", "3d", 0.8376, 0.1624, 0.7608]], "relaxed_in": "r²SCAN+U+rVV10 (U = 1 eV on Cr)", "starting_structure": "a calculated one, made by putting other elements into a structure from the Materials Project or the Crystallography Open Database and relaxing it with the learned potential PET-OMat"}, "values": {"electron_mass_mₑ": 0.81, "electron_masses_by_direction_mₑ": {"in the ab plane": 0.71, "along c": 1.1}, "electron_density_of_states_mass_mₑ": 1.3, "effective_density_of_conduction_states_at_300_K_per_cm3": 3.7e+19, "conduction_bottom_at": "M", "distance_to_the_next_conduction_band_of_its_spin_eV": 0.03, "distance_to_the_conduction_bottom_of_the_other_spin_eV": 1.72, "hole_mass_mₑ": 1.2, "hole_masses_by_direction_mₑ": {"in the ab plane": 2.2, "along c": 0.64}, "hole_density_of_states_mass_mₑ": 1.5, "effective_density_of_valence_states_at_300_K_per_cm3": 4.6e+19, "valence_top_at": "Γ", "distance_to_the_next_valence_band_of_its_spin_eV": 0.01, "distance_to_the_valence_top_of_the_other_spin_eV": 0.12}, "ground_state": {"method": "r²SCAN+U+rVV10", "program": "dft", "energy_above_hull_meV_per_atom": 14, "magnetic_order": "ferromagnetic"}, "notes_on_the_results": {"notes": ["The gap of these bands, 0.73 eV, is well under HSE06's, 1.28, but HSE06 can overstate the gaps of such compounds, so either may be the nearer."]}, "run_times": {"this_property": ["r²SCAN+U+rVV10 single point with band energies, 6 runs (11 atoms, 144 k-points, spin-polarised): from 31 s (bands at 27 k-points) to 5.9 min (bands at 320 k-points) on 16 vCPUs (Intel Xeon), summing to 16 min.", "BoltzTraP2, band interpolation and Boltzmann transport (11 atoms, 11 bands, 442 irreducible k-points): 40 s on 4 vCPUs (AMD EPYC).", "Together these used 4.3 vCPU-hours."]}}